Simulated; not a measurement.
{"material": "Imm2 Cu₂GeTe₃(010) on P6₃/mmc Ru₂B₃(10-10)", "family": "joints between two conductors", "design": {"substrate": "Ru2B3", "film": "Cu2GeTe3", "fit": 1}, "method": "One abrupt interface between two stoichiometric slabs in vacuum, at 0 K, with the film strained to the substrate. Indices are on the axes of each space group's standard setting. Each crystal was relaxed beforehand in r²SCAN+rVV10 in VASP. The learned potential PET-MAD ranked its faces and endings, and with D3 chose the arrangement, and but for magnetic metals and some other magnets set the film's thinning and inner displacements and each slab's far face, which DFT holds as they are. r²SCAN+rVV10 in our DFT code (PAW, 480 eV, dipole correction) relaxed up to 6 Å on each side of the interface, and the same atoms of each slab alone, for up to three pairs of endings. The values are those of the pair with the highest work of separation less the cost of its two cuts, which is the potential's less what the bare slabs gain in DFT.", "check_against_measurements": {"summary": "The works were compared with published values for 30 pairs. The 6 pairs of solid elements, whose values rest on estimated surface energies, were 0.27 J/m² off (root mean square), but the 24 of a metal on a carbide, nitride or boride, mostly measured as liquid drops and then raised by 28% (the median by which the solid metals' calculated surface energies exceed their liquids' measured surface tensions), were 1.3 J/m² too high on average, and their differences hardly beat predicting none (1.15 against 1.26 J/m²). The work functions of 41 faces, nearly all of elements, were 0.31 eV off, and 0.11 eV too low on average. Works between other compounds, and the distance, are unchecked. About a fifth of the library was added after this comparison: most of its magnets, ordered alloys and semimetals, every crystal of over 24 atoms, and those with Pr, Nd or a noble gas.", "properties": {"work of separation": {"bar": "missed, with an error in a change of 1.18 J/m², against a bar of 0.45 and 1.44 for predicting no change", "least_change_taken_as_resolved": "1.45 J/m²"}, "contact potential": {"bar": "missed, with an error in a change of 0.41 eV, against a bar of 0.30 and 0.82 for predicting no change", "least_change_taken_as_resolved": "0.45 eV"}}}, "warnings": ["Nothing tests how far the two crystals would react in time, or whether this interface could be grown. Other faces, endings or oxygen contents can give very different values."], "caution": "Some of these results are doubtful; see the notes after them.", "substrate": {"formula": "Ru2B3", "space_group": "P6_3/mmc", "lattice_lengths_A": [2.907, 2.907, 12.76], "face": "(10-10)", "cells_in_the_ending": 1, "outer_planes_before_relaxing": "Ru₂B₃, Ru₂B₃ at 0.8 Å, Ru₂B₃ at 2.5 Å", "on_the_relaxed_bare_face": "each element's outermost atom lies at a depth of 0.0 Å for B and 0.0 Å for Ru", "bare_work_function_eV": 5.09}, "film": {"formula": "Cu2GeTe3", "space_group": "Imm2", "lattice_lengths_A": [4.28, 12.592, 5.886], "face": "(010)", "cells_in_the_ending": 1, "outer_planes_before_relaxing": "CuTe, GeTe at 2.2 Å", "on_the_relaxed_bare_face": "each element's outermost atom lies at a depth of 0.0 Å for Te, 0.7 Å for Cu and 2.3 Å for Ge", "note": "The lattice lengths are the unstrained crystal's, and the bare levels the strained film's.", "bare_work_function_eV": 4.64}, "fit": "3 cells of Cu₂GeTe₃(010) on 2 of Ru₂B₃(10-10), with [001] along [1-210], in 74.2 Å² and 136 atoms; the film is strained by −0.6% and −1.2% in the plane and +0.9% along its normal", "values": {"work_of_separation_J_per_m2": 1.55, "shortest_distance_across_A": 2.07, "contact_potential_eV": -0.45}, "standard_errors": {}, "definitions": {"work_of_separation_J_per_m2": "The energy to part the interface into two relaxed slabs, with the film still strained.", "shortest_distance_across_A": "The shortest distance between an atom of the substrate and one of the film.", "contact_potential_eV": "The film's work function less the substrate's, on the bare faces that join."}, "search": ["the learned potential PET-MAD, with D3's dispersion, relaxed 32 placings, and has a work of separation of 1.69 J/m² for this one", "Ru₂B₃ ends, before relaxing and in one cell of its face, in Ru₂B₃, Ru₂B₃ at 0.8 Å, Ru₂B₃ at 2.5 Å", "Cu₂GeTe₃ ends, before relaxing and in one cell of its face, in CuTe, GeTe at 2.2 Å"], "other_endings": [], "bonding": "shortest distance across 2.07 Å (Cu–B, the film's atom first); contacts within 1.17 times their covalent radii and 0.7 Å of both atoms' shortest: Cu–B 6.7 per nm² at 2.07–2.39 Å, Te–B 4.0 per nm² at 2.23–2.43 Å, Cu–Ru 9.4 per nm² at 2.58–2.85 Å, Te–Ru 8.1 per nm² at 2.67–2.85 Å", "structure": {"cell_A": [[5.814, 0.0, 0.0], [0.0, 12.76, 0.0], [0.0, 0.0, 38.4]], "symbols": "Ru Ru B B B Ru Ru B B B Ru Ru B B B Ru Ru B B B Ru Ru B B B Ru Ru B B B Ru Ru B B B Ru Ru B B B Ru Ru B B B Ru Ru B B B Ru Ru B B B Ru Ru B B B Ru Ru B B B Ru Ru B B B Ru Ru B B B Ru Ru B B B Ru Ru B B B Ru Ru B B B Ru Ru B B B Ru Ru B B B Te Cu Ge Te Cu Te Te Cu Ge Te Cu Te Te Cu Ge Te Cu Te Te Cu Ge Te Cu Te Te Cu Ge Te Cu Te Te Cu Ge Te Cu Te", "substrate_atoms": 100, "positions_from_the_learned_potential_A": [[2.91, 4.63, 7.45], [2.91, 1.75, 7.45], [2.91, 9.57, 7.44], [2.91, 12.39, 7.42], [2.91, 6.75, 7.42], [1.46, 8.18, 8.13], [1.45, 10.96, 8.14], [1.46, 3.19, 7.99], [1.46, 0.35, 8.06], [1.45, 6.03, 8.06], [1.45, 4.6, 9.83], [1.45, 1.78, 9.83], [1.45, 9.57, 9.84], [1.45, 12.36, 9.81], [1.45, 6.78, 9.81], [0.0, 8.17, 10.67], [0.0, 10.97, 10.67], [5.81, 3.19, 10.65], [0.0, 0.38, 10.65], [5.81, 6.0, 10.65], [2.91, 4.59, 12.33], [2.91, 1.79, 12.33], [2.91, 9.57, 12.33], [2.91, 12.37, 12.33], [2.91, 6.77, 12.33], [1.45, 8.17, 13.17], [1.45, 10.97, 13.17], [1.45, 3.19, 13.17], [1.45, 0.39, 13.17], [1.45, 5.99, 13.17], [1.45, 4.6, 14.84], [1.45, 1.79, 14.83], [1.46, 9.57, 14.84], [1.45, 12.37, 14.84], [1.46, 6.76, 14.85], [0.0, 8.16, 15.65], [0.0, 10.98, 15.66], [5.81, 3.2, 15.69], [0.0, 0.39, 15.68], [0.0, 5.99, 15.71], [2.91, 4.59, 17.41], [2.91, 1.79, 17.3], [2.94, 9.59, 17.39], [2.88, 12.37, 17.38], [2.91, 6.79, 17.41], [1.44, 8.19, 18.15], [1.45, 11.0, 18.18], [1.47, 3.0, 18.18], [1.45, 0.46, 18.27], [1.45, 6.06, 18.17], [5.81, 4.63, 7.45], [0.0, 1.75, 7.45], [0.0, 9.57, 7.44], [0.0, 12.39, 7.42], [5.81, 6.75, 7.42], [4.36, 8.18, 8.13], [4.36, 10.96, 8.14], [4.36, 3.19, 7.99], [4.36, 0.35, 8.06], [4.36, 6.03, 8.06], [4.36, 4.6, 9.83], [4.36, 1.78, 9.83], [4.36, 9.57, 9.84], [4.36, 12.36, 9.81], [4.36, 6.78, 9.81], [2.91, 8.17, 10.67], [2.91, 10.97, 10.67], [2.91, 3.19, 10.65], [2.91, 0.38, 10.65], [2.91, 6.0, 10.65], [5.81, 4.59, 12.33], [5.81, 1.79, 12.33], [5.81, 9.57, 12.33], [5.81, 12.37, 12.33], [5.81, 6.77, 12.33], [4.36, 8.17, 13.17], [4.36, 10.97, 13.17], [4.36, 3.19, 13.17], [4.36, 0.39, 13.17], [4.36, 5.99, 13.17], [4.37, 4.6, 14.86], [4.36, 1.79, 14.82], [4.36, 9.57, 14.84], [4.36, 12.38, 14.84], [4.36, 6.77, 14.85], [2.91, 8.16, 15.67], [2.91, 10.97, 15.66], [2.9, 3.21, 15.67], [2.9, 0.38, 15.66], [2.91, 5.99, 15.7], [5.81, 4.58, 17.44], [5.79, 1.79, 17.36], [5.81, 9.6, 17.31], [0.03, 12.39, 17.42], [0.01, 6.78, 17.42], [4.4, 8.17, 18.2], [4.38, 10.98, 18.17], [4.34, 3.16, 18.12], [4.36, 0.34, 18.07], [4.36, 6.03, 18.13], [3.42, 1.85, 30.98], [4.55, 12.48, 30.29], [2.24, 1.85, 28.7], [0.6, 12.48, 28.64], [4.97, 12.48, 26.54], [3.61, 1.85, 26.48], [0.6, 12.53, 24.36], [2.06, 1.84, 24.41], [5.14, 12.4, 21.98], [3.61, 2.08, 22.19], [3.99, 1.7, 19.65], [1.32, 4.43, 19.87], [3.42, 6.1, 30.98], [4.55, 3.97, 30.29], [2.24, 6.1, 28.7], [0.6, 3.97, 28.64], [4.97, 3.98, 26.54], [3.61, 6.1, 26.48], [0.68, 3.97, 24.52], [2.06, 6.06, 24.48], [5.28, 4.13, 22.2], [3.45, 6.13, 22.32], [2.96, 6.62, 19.8], [0.07, 9.39, 20.08], [3.42, 10.35, 30.98], [4.55, 8.23, 30.29], [2.24, 10.36, 28.7], [0.6, 8.23, 28.64], [4.97, 8.23, 26.54], [3.61, 10.36, 26.48], [0.72, 8.19, 24.6], [1.93, 10.4, 24.57], [5.13, 8.15, 22.44], [3.37, 10.12, 22.48], [2.88, 9.44, 20.02], [1.77, 12.52, 20.36]], "relaxed_positions_A": [[2.91, 4.63, 7.45], [2.91, 1.75, 7.45], [2.91, 9.57, 7.44], [2.91, 12.39, 7.42], [2.91, 6.75, 7.42], [1.46, 8.18, 8.13], [1.45, 10.96, 8.14], [1.46, 3.19, 7.99], [1.46, 0.35, 8.06], [1.45, 6.03, 8.06], [1.45, 4.6, 9.83], [1.45, 1.78, 9.83], [1.45, 9.57, 9.84], [1.45, 12.36, 9.81], [1.45, 6.78, 9.81], [0.0, 8.17, 10.67], [0.0, 10.97, 10.67], [5.81, 3.19, 10.65], [0.0, 0.38, 10.65], [5.81, 6.0, 10.65], [2.91, 4.59, 12.33], [2.91, 1.79, 12.33], [2.91, 9.57, 12.33], [2.91, 12.37, 12.33], [2.91, 6.77, 12.33], [1.45, 8.17, 13.17], [1.45, 10.97, 13.17], [1.45, 3.19, 13.17], [1.45, 0.39, 13.17], [1.45, 5.99, 13.17], [1.45, 4.59, 14.85], [1.45, 1.79, 14.83], [1.46, 9.57, 14.84], [1.45, 12.37, 14.84], [1.46, 6.77, 14.85], [0.0, 8.16, 15.66], [0.01, 10.98, 15.65], [5.81, 3.21, 15.69], [-0.0, 0.39, 15.68], [0.0, 5.97, 15.72], [2.92, 4.59, 17.39], [2.91, 1.8, 17.31], [2.92, 9.58, 17.39], [2.9, 12.4, 17.37], [2.91, 6.77, 17.39], [1.44, 8.16, 18.13], [1.47, 11.02, 18.16], [1.46, 3.07, 18.19], [1.45, 0.47, 18.24], [1.47, 6.03, 18.2], [5.81, 4.63, 7.45], [0.0, 1.75, 7.45], [0.0, 9.57, 7.44], [0.0, 12.39, 7.42], [5.81, 6.75, 7.42], [4.36, 8.18, 8.13], [4.36, 10.96, 8.14], [4.36, 3.19, 7.99], [4.36, 0.35, 8.06], [4.36, 6.03, 8.06], [4.36, 4.6, 9.83], [4.36, 1.78, 9.83], [4.36, 9.57, 9.84], [4.36, 12.36, 9.81], [4.36, 6.78, 9.81], [2.91, 8.17, 10.67], [2.91, 10.97, 10.67], [2.91, 3.19, 10.65], [2.91, 0.38, 10.65], [2.91, 6.0, 10.65], [5.81, 4.59, 12.33], [5.81, 1.79, 12.33], [5.81, 9.57, 12.33], [5.81, 12.37, 12.33], [5.81, 6.77, 12.33], [4.36, 8.17, 13.17], [4.36, 10.97, 13.17], [4.36, 3.19, 13.17], [4.36, 0.39, 13.17], [4.36, 5.99, 13.17], [4.37, 4.59, 14.85], [4.36, 1.79, 14.82], [4.36, 9.57, 14.84], [4.36, 12.37, 14.84], [4.36, 6.77, 14.85], [2.91, 8.16, 15.67], [2.91, 10.98, 15.66], [2.91, 3.21, 15.66], [2.91, 0.39, 15.66], [2.91, 5.98, 15.7], [5.81, 4.58, 17.47], [5.79, 1.8, 17.35], [5.83, 9.6, 17.31], [0.02, 12.4, 17.4], [0.01, 6.75, 17.41], [4.39, 8.14, 18.15], [4.38, 10.99, 18.12], [4.33, 3.11, 18.19], [4.36, 0.36, 18.13], [4.35, 6.01, 18.18], [3.42, 1.83, 30.96], [4.55, 12.47, 30.27], [2.23, 1.83, 28.68], [0.59, 12.47, 28.61], [4.97, 12.47, 26.52], [3.6, 1.84, 26.46], [0.58, 12.49, 24.35], [2.04, 1.8, 24.4], [5.12, 12.37, 21.94], [3.61, 2.05, 22.22], [3.92, 1.65, 19.68], [1.19, 4.41, 19.99], [3.42, 6.09, 30.96], [4.55, 3.96, 30.27], [2.23, 6.09, 28.68], [0.59, 3.96, 28.61], [4.97, 3.96, 26.52], [3.6, 6.09, 26.46], [0.69, 3.96, 24.51], [2.04, 6.06, 24.49], [5.2, 4.13, 22.25], [3.41, 6.13, 22.33], [2.94, 6.59, 19.78], [0.07, 9.47, 20.01], [3.42, 10.34, 30.96], [4.55, 8.21, 30.27], [2.23, 10.34, 28.68], [0.59, 8.21, 28.61], [4.97, 8.21, 26.52], [3.6, 10.34, 26.46], [0.71, 8.18, 24.59], [1.95, 10.38, 24.53], [5.16, 8.12, 22.38], [3.35, 10.08, 22.43], [2.92, 9.4, 19.97], [1.8, 12.6, 20.34]], "largest_force_eV_per_A": 0.044}, "notes_on_the_results": {"warnings": ["The joined cell has rearranged, moving an atom of Cu in Cu₂GeTe₃ by 1.9 Å, and another search could end elsewhere."]}, "run_times": ["structure search with the learned potential PET-MAD and D3 (136 atoms): 322 s on 16 vCPUs (AMD EPYC).", "r²SCAN+rVV10 relaxation of a slab in our DFT code, 3 runs (36 to 136 atoms): 71 to 435 s each on 16 vCPUs (Intel Xeon).", "r²SCAN+rVV10 single point of a slab in our DFT code, 3 runs (36 to 136 atoms): 108 to 466 s each on 16 vCPUs (Intel Xeon)."]}